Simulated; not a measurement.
{"formula": "CaZrFe4Si4", "space_group": "P4/mmm", "property": "relaxed structure and formation energy", "method": {"name": "r²SCAN", "program": "dft", "known_error": "On magnetic metals in our tests, it missed measured formation enthalpies by 0.08 eV per atom and volumes by 2% on average. Its competing phases and elements may have used any of our builds. Put on one zero, their energies agreed within 0.13 meV per atom in nine of ten, but about one magnetic run in fifty ended in another state."}, "notes": ["A learned potential took the relaxation's first steps, and DFT finished it. No distortion of lower symmetry was looked for, except any that an order of spins or orbitals brings, so the crystal may be unstable against one.", "The hull is built from a list of measured and predicted phases of these elements, in the same method. Most of those were relaxed by a learned potential and then loosely by DFT, which in a few left the potential's cell as it was.", "In our tests the cohesive energies of 22 transition metals missed by 0.4 eV per atom on average, and a compound carries its elements' errors in proportion.", "The states at the Fermi level are averaged over about 0.1 eV.", "A label such as Si1 counts that element's sites, in the structure's order.", "Our list of phases has no other structure of this formula, so none was compared.", "r²SCAN puts the magnetic metals Cr, Fe and Co too low in energy beside many of their compounds, so one that has been made can seem unstable, most of all where that element is among its competing phases. In our tests, the formation energies of CoSb, Co₂P, Zr₂Co, HfCo₂, FeGe, FeSi and Cr₃Si lay about 0.1 to 0.2 eV per atom above measured ones, but those of Pt's alloys with Cr or Fe (CrPt₃, FePt, FePt₃ and Fe₃Pt) lay about as far below.", "r²SCAN can give a metal moments that are too large, or that the real one lacks, and can choose the wrong order."], "values": {"formation_energy_eV_per_atom": -0.443, "energy_above_hull_meV_per_atom": 32, "cohesive_energy_eV_per_atom": 4.95, "band_gap_eV": 0.0, "states_at_fermi_level_per_eV_per_atom": 0.44, "unenhanced_sommerfeld_coefficient_mJ_per_K2_per_mol_of_atoms": 1.03, "density_g_per_cm3": 5.17, "volume_Å3_per_atom": 14.99, "magnetic_order": "ferromagnetic", "kind_of_order_is_decided_in_this_method": true, "net_moment_μB_per_formula_unit": 9.81, "dimensions_of_bonding": 3, "is_polar": false, "nearest_neighbours_Å": {"Si–Si": 2.31, "Fe–Si": 2.36, "Zr–Si": 2.91, "Ca–Si": 2.94}, "neighbours": {"Ca": "8 Si at 2.94 Å and 8 Fe at 3.28 Å", "Zr": "8 Si at 2.91 Å, 8 Fe at 3.19 Å and 4 Zr at 3.78 Å", "Fe": "4 Si (2 at 2.36 and 2 at 2.38 Å), 4 Fe at 2.67 Å, 2 Zr at 3.19 Å and 2 Ca at 3.28 Å", "Si1": "1 Si at 2.31 Å, 4 Fe at 2.36 Å and 4 Zr at 2.91 Å", "Si2": "4 Fe at 2.38 Å, 1 Si at 2.46 Å and 4 Ca at 2.94 Å"}, "shortest_distances_of_other_pairs_Å": {"Ca–Ca": 3.78}, "lowest_mixture_of_other_formulas": [{"formula": "ZrFe2Si2", "space_group": "I4/mmm", "share_of_atoms": 0.438, "formation_energy_eV_per_atom": -0.563, "structure_is_from": "the Materials Project"}, {"formula": "CaSi", "space_group": "Cmcm", "share_of_atoms": 0.2, "formation_energy_eV_per_atom": -0.609, "structure_is_from": "the Materials Project"}, {"formula": "Fe3Si", "space_group": "Pm-3n", "share_of_atoms": 0.2, "formation_energy_eV_per_atom": -0.217, "structure_is_from": "our own calculations"}, {"formula": "ZrFe6Si6", "space_group": "P6/mmm", "share_of_atoms": 0.163, "formation_energy_eV_per_atom": -0.388, "structure_is_by_analogy": true}], "energy_above_that_mixture_meV_per_atom": 32}, "structure": {"cell": {"a": 3.777, "c": 10.511}, "sites": [["Ca", "1a", 0, 0, 0], ["Zr", "1d", 0.5, 0.5, 0.5], ["Fe", "4i", 0, 0.5, 0.2553], ["Si", "2g", 0, 0, 0.3902], ["Si", "2h", 0.5, 0.5, 0.1169]], "relaxed_in": "r²SCAN", "before_relaxation": {"source": "a calculated one, made by putting other elements into a structure from the Materials Project or the Crystallography Open Database and relaxing it with the learned potential PET-OMat", "space_group": "P4/mmm", "cell": {"a": 3.892, "c": 9.602}, "sites": [["Ca", "1a", 0, 0, 0], ["Zr", "1d", 0.5, 0.5, 0.5], ["Fe", "4i", 0, 0.5, 0.2599], ["Si", "2g", 0, 0, 0.3754], ["Si", "2h", 0.5, 0.5, 0.1372]]}}, "notes_on_the_results": {"notes": ["The formation energy is relative to fcc Ca, ω-Zr (lower in r²SCAN than its usual form), ferromagnetic bcc Fe and diamond Si.", "The Fe₃Si in the mixture lies 15 meV per atom below a measured form, which is in space group Fm-3m (COD 9015475)."]}, "run_times": {"relaxation_and_ground_state": ["r²SCAN single point, 11 runs (10 atoms): from 10 s (288 k-points, light settings) to 30 s (588 k-points, spin-polarised) on 4 vCPUs (AMD EPYC), summing to 3.5 min.", "r²SCAN single point, 12 runs (20 atoms, spin-polarised): from 12 s (144 k-points, light settings) to 31 s (507 k-points) on 16 vCPUs (AMD EPYC), summing to 3.8 min.", "r²SCAN relaxation, 6 runs (spin-polarised): from 10 s (10 atoms, 256 k-points, 2 steps) to 54 s (20 atoms, 147 k-points, 6 steps) on 16 vCPUs (AMD EPYC), summing to 3.0 min.", "r²SCAN relaxation, 2 runs (10 atoms, 256 k-points): 13 s (2 steps) and 28 s (8 steps) on 4 vCPUs (AMD EPYC).", "r²SCAN single point with band energies (10 atoms, 588 k-points, bands at 156 k-points, spin-polarised): 14 s on 16 vCPUs (AMD EPYC).", "Together these used 2.2 vCPU-hours."]}}